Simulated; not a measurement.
{"formula": "CaSO4", "space_group": "P6_422", "property": "phonon spectrum", "method": {"name": "harmonic phonons by finite displacements in r²SCAN", "program": "The DFT code for the forces and phonopy 4.13 for the interpolation, with our own scripts for the force constants and sums", "known_error": "In our tests of r²SCAN on insulators without moments, the highest optical frequency at Γ, without any longitudinal shift, was typically 1.3% from the measured one (91 crystals) and the entropy at 298 K 1.2% (62), with nine in ten within about 6 and 4%, but one soft polar mode was 30% too low."}, "notes": ["The force constants are from frozen waves at 4 distinct wavevectors, on a superlattice that is at least 12 Å across.", "The LO–TO splitting is from Born charges and ε∞ found by perturbation theory with r²SCAN.", "The optical frequencies at Γ are without the shift of the longitudinal modes.", "The sums over the modes are given whether or not the crystal survives to each temperature, and leave out anharmonicity and thermal expansion.", "An instability between the calculated wavevectors could be missed, as could a weak one to a uniform strain.", "The Debye temperature is that of a Debye spectrum with the same mean frequency, and can lie far from the usual one, which rests on the sound waves.", "The dispersion's lines are in the reciprocal axes of the conventional cell, and run from Γ up to the wave that doubles the primitive cell. A point with * is interpolated, which is least sure for the lowest branches, and can make a real mode imaginary. At ζ = 0 the longitudinal modes have their shift for that direction.", "The remaining notes are on the crystal's structure and ground state.", "A real form can lie above another if it is made at high pressure or temperature. DFT can also misrank two forms, as r²SCAN puts rutile above anatase, and hcp Co above bcc.", "The gap in r²SCAN is typically 20 to 30% too narrow, by our tests."], "structure": {"cell": {"a": 6.987, "c": 6.28}, "sites": [["Ca", "3c", 0.5, 0, 0], ["S", "3d", 0.5, 0, 0.5], ["O", "12k", 0.1363, 0.4472, 0.6917]], "relaxed_in": "r²SCAN", "starting_structure": "a measured one from the Crystallography Open Database"}, "values": {"has_imaginary_modes": false, "highest_frequency_cm-1": 1231, "optical_frequencies_at_gamma_cm-1": [42, 115, 123, 123, 124, 130, 142, 142, 151, 151, 169, 169, 177, 177, 197, 208, 216, 216, 220, 226, 226, 256, 256, 276, 415, 415, 445, 480, 499, 499, 580, 580, 594, 609, 622, 622, 656, 666, 666, 1012, 1012, 1020, 1098, 1102, 1102, 1136, 1147, 1147, 1157, 1173, 1173], "highest_longitudinal_frequency_at_gamma_cm-1": 1231, "frequencies_at_zone_boundary_cm-1": {"M": [27, 75, 86, 109, 118, 119, 126, 126, 130, 148, 163, 165, 167, 173, 181, 192, 195, 199, 202, 208, 213, 213, 216, 246, 252, 259, 265, 416, 427, 433, 486, 493, 499, 581, 597, 603, 603, 609, 624, 660, 666, 669, 1012, 1015, 1018, 1101, 1111, 1125, 1145, 1151, 1152, 1165, 1183, 1196], "A": [71, 74, 74, 94, 94, 101, 140, 140, 146, 146, 165, 165, 166, 170, 170, 177, 177, 183, 204, 222, 222, 243, 248, 262, 262, 266, 266, 406, 435, 435, 483, 483, 493, 582, 595, 595, 609, 609, 617, 672, 673, 673, 1014, 1014, 1018, 1104, 1104, 1122, 1124, 1135, 1147, 1147, 1220, 1220], "L": [80, 87, 96, 99, 118, 130, 135, 139, 155, 156, 159, 163, 166, 179, 186, 190, 191, 193, 207, 214, 215, 215, 240, 245, 256, 274, 277, 417, 427, 432, 480, 485, 489, 589, 592, 594, 609, 609, 614, 669, 672, 674, 1014, 1014, 1016, 1107, 1108, 1110, 1124, 1126, 1142, 1157, 1213, 1226]}, "dispersion_cm-1": {"(ζ, 0, 0)": {"ζ = 0": [0, 0, 0, 42, 115, 123, 124, 124, 130, 142, 142, 151, 151, 169, 175, 177, 177, 197, 208, 216, 216, 220, 226, 228, 256, 276, 329, 415, 415, 445, 480, 499, 499, 580, 590, 594, 609, 622, 623, 656, 666, 666, 1012, 1012, 1020, 1098, 1102, 1136, 1137, 1147, 1157, 1173, 1173, 1204], "ζ = 1/4*": [27, 47, 72, 83, 106, 116, 125, 133, 139, 145, 149, 156, 158, 169, 175, 180, 182, 207, 208, 210, 215, 217, 219, 227, 254, 266, 308, 415, 420, 441, 483, 496, 499, 580, 593, 597, 607, 617, 623, 658, 666, 668, 1012, 1013, 1019, 1101, 1104, 1131, 1141, 1149, 1152, 1170, 1179, 1200], "ζ = 1/2": [27, 75, 86, 109, 118, 119, 126, 126, 130, 148, 163, 165, 167, 173, 181, 192, 195, 199, 202, 208, 213, 213, 216, 246, 252, 259, 265, 416, 427, 433, 486, 493, 499, 581, 597, 603, 603, 609, 624, 660, 666, 669, 1012, 1015, 1018, 1101, 1111, 1125, 1145, 1151, 1152, 1165, 1183, 1196]}, "(ζ, ζ, 0)": {"ζ = 0": [0, 0, 0, 42, 115, 123, 124, 124, 130, 142, 142, 151, 151, 169, 175, 177, 177, 197, 208, 216, 216, 220, 226, 228, 256, 276, 329, 415, 415, 445, 480, 499, 499, 580, 590, 594, 609, 622, 623, 656, 666, 666, 1012, 1012, 1020, 1098, 1102, 1136, 1137, 1147, 1157, 1173, 1173, 1204], "ζ = 1/3*": [78, 78, 97, 97, 112, 116, 116, 127, 148, 154, 154, 164, 173, 182, 182, 182, 192, 192, 212, 212, 212, 219, 227, 227, 250, 260, 260, 418, 429, 429, 489, 489, 500, 582, 597, 597, 609, 609, 623, 664, 664, 667, 1012, 1016, 1016, 1104, 1117, 1117, 1147, 1147, 1156, 1178, 1178, 1184], "ζ = 1/2": [27, 75, 86, 109, 118, 119, 126, 126, 130, 148, 163, 165, 167, 173, 181, 192, 195, 199, 202, 208, 213, 213, 216, 246, 252, 259, 265, 416, 427, 433, 486, 493, 499, 581, 597, 603, 603, 609, 624, 660, 666, 669, 1012, 1015, 1018, 1101, 1111, 1125, 1145, 1151, 1152, 1165, 1183, 1196]}, "(0, 0, ζ)": {"ζ = 0": [0, 0, 0, 42, 115, 123, 123, 124, 130, 142, 142, 151, 151, 169, 169, 177, 177, 197, 216, 216, 220, 226, 226, 256, 256, 276, 329, 415, 415, 445, 480, 499, 499, 580, 580, 594, 609, 622, 622, 666, 666, 673, 1012, 1012, 1020, 1098, 1102, 1102, 1147, 1147, 1157, 1173, 1173, 1231], "ζ = 1/4*": [45, 46, 62, 99, 100, 112, 114, 124, 142, 150, 153, 154, 155, 162, 176, 182, 187, 198, 205, 215, 221, 223, 234, 252, 260, 273, 311, 408, 425, 442, 480, 491, 497, 580, 585, 598, 606, 618, 620, 669, 669, 674, 1011, 1016, 1018, 1100, 1103, 1109, 1138, 1146, 1147, 1153, 1201, 1229], "ζ = 1/2": [71, 74, 74, 94, 94, 101, 140, 140, 146, 146, 165, 165, 166, 170, 170, 177, 177, 183, 204, 222, 222, 243, 248, 262, 262, 266, 266, 406, 435, 435, 483, 483, 493, 582, 595, 595, 609, 609, 617, 672, 673, 673, 1014, 1014, 1018, 1104, 1104, 1122, 1124, 1135, 1147, 1147, 1220, 1220]}}, "density_of_states": {"bin_width_cm-1": 100, "percent_of_modes": [7, 26, 17, 1, 11, 5, 11, 0, 0, 0, 6, 14, 3]}, "mean_frequency_cm-1": 488, "mean_frequency_by_element_cm-1": {"Ca": 205, "S": 693, "O": 508}, "debye_temperature_of_the_mean_frequency_K": 937, "widest_gap_cm-1": 337, "branch_groups": [{"branches": 27, "range_cm-1": [0, 329], "kinetic_energy_percent": {"O": 56, "Ca": 33, "S": 11}}, {"branches": 3, "range_cm-1": [406, 445], "kinetic_energy_percent": {"O": 99}}, {"branches": 3, "range_cm-1": [479, 500], "kinetic_energy_percent": {"O": 100}}, {"branches": 6, "range_cm-1": [579, 624], "kinetic_energy_percent": {"O": 78, "S": 22}}, {"branches": 3, "range_cm-1": [656, 674], "kinetic_energy_percent": {"O": 75, "S": 24}}, {"branches": 3, "range_cm-1": [1011, 1020], "kinetic_energy_percent": {"O": 100}}, {"branches": 9, "range_cm-1": [1098, 1231], "kinetic_energy_percent": {"O": 56, "S": 44}}], "zero_point_energy_meV_per_atom": 90.8, "vibrational_free_energy_meV_per_atom": {"50 K": 91, "100 K": 89, "200 K": 80, "298 K": 64, "600 K": -15, "1000 K": -171}, "vibrational_entropy_J_per_K_mol_atoms": {"50 K": 1.3, "100 K": 5.0, "200 K": 12.3, "298 K": 18.2, "600 K": 31.5, "1000 K": 43.0}, "isochoric_heat_capacity_J_per_K_mol_atoms": {"50 K": 3.0, "100 K": 7.9, "200 K": 13.2, "298 K": 16.4, "600 K": 21.4, "1000 K": 23.5}, "isochoric_specific_heat_at_298_K_J_per_g_K": 0.723, "mean_on_site_force_constant_N_per_m": {"Ca": 114, "S": 1270, "O": 370}, "rms_displacement_along_one_axis_at_298_K_Å": {"Ca": 0.092, "S": 0.087, "O": 0.115}, "rms_displacement_along_one_axis_at_0_K_Å": {"Ca": 0.049, "S": 0.043, "O": 0.064}, "rms_displacement_by_axis_at_298_K_Å": {"Ca": {"c": 0.087, "perpendicular to c": 0.095}, "S": {"c": 0.073, "perpendicular to c": 0.094}, "O": {"c": 0.102, "perpendicular to c": 0.121}}}, "measured": ["Measured: heat capacity 99.6 J/(mol K) (soluble β, 298.15 K).", "Measured on CaSO4 (Cmcm): highest zone-centre phonon 1160 cm⁻¹ (Raman).", "Measured: standard entropy 108.4 J/(mol K) (soluble β, 298.15 K).", "Measured: standard entropy 108.4 J/(mol K), or 18.07 J/(K·mol of atoms) (soluble β, 298.15 K)."], "ground_state": {"method": "r²SCAN", "program": "dft", "energy_above_hull_meV_per_atom": 13, "magnetic_order": "none"}, "notes_on_the_results": {"notes": ["The zone's boundary is listed only where a wave doubles the cell. The softest mode there has 51% of its kinetic energy on O, 25% on S and 24% on Ca, and moves the atoms mostly perpendicular to c.", "The remaining notes are on the crystal's structure and ground state.", "The crystal's relaxation began in space group C222 with 18 atoms in the primitive cell, and ended within 0.03 Å of the higher symmetry of space group P6_422.", "The crystal lies 13 meV per atom above another structure of this formula, a measured one (COD 9017811) in space group Cmcm."]}, "run_times": {"this_property": ["r²SCAN single point, 11 runs (18 atoms, 48 k-points): 13 to 33 s each on 4 vCPUs (AMD EPYC), summing to 3.9 min.", "r²SCAN single point, 35 runs (36 atoms, 24 k-points): 13 to 19 s each on 16 vCPUs (AMD EPYC), summing to 9.0 min.", "r²SCAN DFPT permittivity and Born charges with their ground state (18 atoms, 4×4×4 k-mesh, further k-points of its own for the field's response): 11 s on 16 vCPUs (AMD EPYC).", "phonopy, phonon spectrum and thermal properties from given force constants (18 atoms): 3 s on 4 vCPUs (AMD EPYC).", "phonopy, phonon density of states from given force constants (18 atoms): 3 s on 4 vCPUs (AMD EPYC).", "phonopy, phonon dispersion from given force constants (18 atoms): 2 s on 4 vCPUs (AMD EPYC).", "Together these used 2.7 vCPU-hours."]}}